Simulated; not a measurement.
{"formula": "BaY2Si2O7F2", "space_group": "P-1", "property": "Raman spectrum", "method": {"name": "harmonic modes at Γ, from force constants, Born charges and Raman tensors by perturbation theory in r²SCAN, with Placzek's formula for a powder's areas at 532 nm and 300 K, off resonance", "program": "The DFT code, with our own scripts for the modes, their symmetries and their areas", "known_error": "In our tests on 40 insulators, half of 110 measured Raman lines were met within 1.4%, and nine in ten within 7%; the line of largest area was the one that is measured strongest in 8 of 10 crystals (whose spectra we took from memory), and no efficiency was set against a measured one."}, "notes": ["Strongest means of largest area. Widths aren't calculated, and a narrow line may stand taller.", "Only a few kinds of bond are examined in naming a mode's motion, so it may also stretch others.", "The remaining notes are on the crystal's structure and ground state.", "The gap in r²SCAN is typically 20 to 30% too narrow, by our tests."], "caution": "Some of these results are doubtful; see the notes after them.", "structure": {"cell": {"a": 5.168, "b": 6.842, "c": 11.744, "alpha": 92.96, "beta": 102.14, "gamma": 111.48}, "sites": [["Ba", "2i", 0.094, 0.3803, 0.2497], ["Y", "2i", 0.1729, 0.2017, 0.624], ["Y", "2i", 0.3166, 0.1948, 0.9559], ["Si", "2i", 0.2722, 0.9321, 0.218], ["Si", "2i", 0.372, 0.7516, 0.5656], ["O", "2i", 0.0215, 0.2737, 0.7909], ["O", "2i", 0.1272, 0.8534, 0.5558], ["O", "2i", 0.1722, 0.0587, 0.1168], ["O", "2i", 0.2942, 0.554, 0.6399], ["O", "2i", 0.3171, 0.0689, 0.3476], ["O", "2i", 0.4253, 0.7027, 0.4395], ["O", "2i", 0.448, 0.1183, 0.7846], ["F", "2i", 0.2862, 0.8261, 0.9457], ["F", "2i", 0.346, 0.4817, 0.0705]], "relaxed_in": "r²SCAN", "starting_structure": "a measured one from the Crystallography Open Database"}, "values": {"lines_allowed_by_symmetry": 42, "strongest_line_cm-1": 365, "strongest_line_percent_of_area": 8, "strongest_line_efficiency_1e-9_per_cm_per_sr": 11, "total_efficiency_1e-9_per_cm_per_sr": 130, "lines": [{"frequency_cm-1": 65, "symmetry": "Ag", "area_percent_of_strongest": 38, "kinetic_energy_and_motion": "Ba 68%, F 17%"}, {"frequency_cm-1": 85, "symmetry": "Ag", "area_percent_of_strongest": 12, "kinetic_energy_and_motion": "Ba 76%"}, {"frequency_cm-1": 96, "symmetry": "Ag", "area_percent_of_strongest": 9, "kinetic_energy_and_motion": "Ba 35%, F 28%, Y 16%"}, {"frequency_cm-1": 106, "symmetry": "Ag", "area_percent_of_strongest": 17, "kinetic_energy_and_motion": "Ba 68%"}, {"frequency_cm-1": 136, "symmetry": "Ag", "area_percent_of_strongest": 27, "kinetic_energy_and_motion": "Y 42%, F 39%"}, {"frequency_cm-1": 145, "symmetry": "Ag", "area_percent_of_strongest": 14, "kinetic_energy_and_motion": "Y 41%, Ba 23%, O 20%"}, {"frequency_cm-1": 161, "symmetry": "Ag", "area_percent_of_strongest": 32, "kinetic_energy_and_motion": "Y 44%, O 30%, F 21%"}, {"frequency_cm-1": 168, "symmetry": "Ag", "area_percent_of_strongest": 8, "kinetic_energy_and_motion": "Y 49%, O 33%"}, {"frequency_cm-1": 175, "symmetry": "Ag", "area_percent_of_strongest": 14, "kinetic_energy_and_motion": "Y 48%, O 24%"}, {"frequency_cm-1": 178, "symmetry": "Ag", "area_percent_of_strongest": 18, "kinetic_energy_and_motion": "O 55%, Y 20%, F 15%"}, {"frequency_cm-1": 191, "symmetry": "Ag", "area_percent_of_strongest": 19, "kinetic_energy_and_motion": "O 47%, Y 33%"}, {"frequency_cm-1": 200, "symmetry": "Ag", "area_percent_of_strongest": 3, "kinetic_energy_and_motion": "Y 69%, F 15%"}, {"frequency_cm-1": 213, "symmetry": "Ag", "area_percent_of_strongest": 23, "kinetic_energy_and_motion": "Y 51%, O 34%"}, {"frequency_cm-1": 219, "symmetry": "Ag", "area_percent_of_strongest": 46, "kinetic_energy_and_motion": "O 62%, Si 24%; shifts Si₂O₇ groups"}, {"frequency_cm-1": 229, "symmetry": "Ag", "area_percent_of_strongest": 26, "kinetic_energy_and_motion": "Y 38%, F 34%, O 24%"}, {"frequency_cm-1": 238, "symmetry": "Ag", "area_percent_of_strongest": 33, "kinetic_energy_and_motion": "O 52%, Y 26%, Si 19%"}, {"frequency_cm-1": 251, "symmetry": "Ag", "area_percent_of_strongest": 18, "kinetic_energy_and_motion": "F 45%, O 33%, Y 16%"}, {"frequency_cm-1": 259, "symmetry": "Ag", "area_percent_of_strongest": 8, "kinetic_energy_and_motion": "O 58%, Y 20%, Si 18%"}, {"frequency_cm-1": 284, "symmetry": "Ag", "area_percent_of_strongest": 50, "kinetic_energy_and_motion": "O 71%"}, {"frequency_cm-1": 294, "symmetry": "Ag", "area_percent_of_strongest": 36, "kinetic_energy_and_motion": "O 49%, F 40%"}, {"frequency_cm-1": 307, "symmetry": "Ag", "area_percent_of_strongest": 16, "kinetic_energy_and_motion": "O 55%, F 30%"}, {"frequency_cm-1": 317, "symmetry": "Ag", "area_percent_of_strongest": 39, "kinetic_energy_and_motion": "F 49%, O 38%; stretches Y–F"}, {"frequency_cm-1": 348, "symmetry": "Ag", "area_percent_of_strongest": 26, "kinetic_energy_and_motion": "O 81%; bends Si₂O₇ groups"}, {"frequency_cm-1": 365, "symmetry": "Ag", "area_percent_of_strongest": 100, "kinetic_energy_and_motion": "O 67%, F 25%; bends Si₂O₇ groups"}, {"frequency_cm-1": 369, "symmetry": "Ag", "area_percent_of_strongest": 85, "kinetic_energy_and_motion": "O 78%; bends Si₂O₇ groups"}, {"frequency_cm-1": 390, "symmetry": "Ag", "area_percent_of_strongest": 50, "kinetic_energy_and_motion": "F 68%, O 23%"}, {"frequency_cm-1": 403, "symmetry": "Ag", "area_percent_of_strongest": 47, "kinetic_energy_and_motion": "O 67%, F 27%; bends Si₂O₇ groups"}, {"frequency_cm-1": 421, "symmetry": "Ag", "area_percent_of_strongest": 20, "kinetic_energy_and_motion": "F 48%, O 47%"}, {"frequency_cm-1": 456, "symmetry": "Ag", "area_percent_of_strongest": 47, "kinetic_energy_and_motion": "O 85%; bends Si₂O₇ groups"}, {"frequency_cm-1": 469, "symmetry": "Ag", "area_percent_of_strongest": 10, "kinetic_energy_and_motion": "O 71%, Si 24%; bends Si₂O₇ groups"}, {"frequency_cm-1": 504, "symmetry": "Ag", "area_percent_of_strongest": 5, "kinetic_energy_and_motion": "O 80%, Si 18%; bends Si₂O₇ groups"}, {"frequency_cm-1": 528, "symmetry": "Ag", "area_percent_of_strongest": 7, "kinetic_energy_and_motion": "O 71%, Si 25%; bends Si₂O₇ groups"}, {"frequency_cm-1": 559, "symmetry": "Ag", "area_percent_of_strongest": 17, "kinetic_energy_and_motion": "O 76%, Si 23%; bends Si₂O₇ groups"}, {"frequency_cm-1": 573, "symmetry": "Ag", "area_percent_of_strongest": 12, "kinetic_energy_and_motion": "O 81%, Si 16%; bends Si₂O₇ groups"}, {"frequency_cm-1": 685, "symmetry": "Ag", "area_percent_of_strongest": 46, "kinetic_energy_and_motion": "O 53%, Si 47%; stretches Si–O symmetrically"}, {"frequency_cm-1": 851, "symmetry": "Ag", "area_percent_of_strongest": 11, "kinetic_energy_and_motion": "O 82%, Si 18%; stretches Si–O"}, {"frequency_cm-1": 887, "symmetry": "Ag", "area_percent_of_strongest": 42, "kinetic_energy_and_motion": "O 63%, Si 37%; stretches Si–O"}, {"frequency_cm-1": 904, "symmetry": "Ag", "area_percent_of_strongest": 87, "kinetic_energy_and_motion": "O 87%; stretches Si–O"}, {"frequency_cm-1": 935, "symmetry": "Ag", "area_percent_of_strongest": 35, "kinetic_energy_and_motion": "O 64%, Si 35%; stretches Si–O antisymmetrically"}, {"frequency_cm-1": 952, "symmetry": "Ag", "area_percent_of_strongest": 38, "kinetic_energy_and_motion": "O 68%, Si 32%; stretches Si–O"}, {"frequency_cm-1": 974, "symmetry": "Ag", "area_percent_of_strongest": 43, "kinetic_energy_and_motion": "O 55%, Si 45%; stretches Si–O antisymmetrically"}, {"frequency_cm-1": 998, "symmetry": "Ag", "area_percent_of_strongest": 24, "kinetic_energy_and_motion": "O 57%, Si 43%; stretches Si–O antisymmetrically"}], "optical_modes_by_where_symmetry_allows_them": {"Raman": "42Ag", "infrared": "39Au"}, "mean_electronic_permittivity": 3.01}, "ground_state": {"method": "r²SCAN", "program": "dft", "energy_above_hull_meV_per_atom": 0, "magnetic_order": "none"}, "notes_on_the_results": {"notes": ["The line at 904 cm⁻¹ is 87% as strong as the strongest, so a small error could make them change places.", "In the vibration at 365 cm⁻¹, with the largest move of an atom taken as 0.1 Å, the first-order changes of length include −0.02 to +0.05 Å for Y–F (2.19 to 2.47 Å long, and changing most at 2.19), −0.09 to +0.04 Å for Y–O (2.24 to 2.63 Å long, and changing most at 2.26), −0.08 to −0.02 Å for Ba–F (2.62 to 2.69 Å long, and changing most at 2.69) and −0.01 to +0.09 Å for Ba–O (2.69 to 3.04 Å long, and changing most at 2.83).", "For the three strongest lines, the sites with at least 15% of the kinetic energy are: O1 (22%), F2 (19%) and O3 (19%) in the Ag line at 365 cm⁻¹; O5 (45%) and O7 (16%) in the Ag line at 904 cm⁻¹; O1 (42%) and O7 (17%) in the Ag line at 369 cm⁻¹. An element's sites are numbered in the structure's order.", "A separate calculation of its harmonic spectrum, by frozen waves, found no imaginary mode at its own wavevectors."]}, "run_times": {"this_property": ["r²SCAN DFPT Γ-point phonons, permittivity and Born charges with their ground state (28 atoms, 30 k-points, further k-points of its own for the field's response): 90 s on 16 vCPUs (AMD EPYC).", "r²SCAN DFPT Raman tensors and χ⁽²⁾ with their ground state (28 atoms, 18 k-points, 24-point k-mesh for the density and further k-points of its own for the field's response): 58 s on 16 vCPUs (AMD EPYC).", "Together these used 39 vCPU-minutes."]}}